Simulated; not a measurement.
{"formula": "ZrGeSeS3", "space_group": "Cmc2_1", "property": "band gap under pressure", "method": {"name": "r²SCAN+rVV10, from cells of slightly less and more volume with the shape and atoms relaxed, at 0 K", "program": "dft", "known_error": "In our tests of r²SCAN on nine mostly stiff crystals without moments, the gap's dE/d ln V was on average 1.0 eV from the measured one and its dE/dP 7 meV per GPa, though a soft crystal's error per GPa can be many times that."}, "notes": ["Its molecules, chains or layers are only weakly bound to one another, so the modulus, and any slope per GPa, is rough."], "caution": "The crystal's structure or ground state is in some doubt; see the notes after the results.", "values": {"gap_slope_with_pressure_meV_per_GPa": -65.0, "gap_slope_with_log_volume_eV": 1.8, "least_direct_gap_slope_with_log_volume_eV": 2.14, "hydrostatic_bulk_modulus_GPa": 27.8}, "structure": {"cell": {"a": 3.624, "b": 14.328, "c": 10.374}, "sites": [["Zr", "4a", 0, 0.1512, 0], ["Ge", "4a", 0, 0.2805, 0.2076], ["Se", "4a", 0, 0.216, 0.4263], ["S", "4a", 0, 0.1177, 0.7422], ["S", "4a", 0, 0.4085, 0.6614], ["S", "4a", 0, 0.4793, 0.4863]], "relaxed_in": "r²SCAN+rVV10", "starting_structure": "a calculated one from the Open Quantum Materials Database"}, "ground_state": {"method": "r²SCAN+rVV10", "program": "dft", "energy_above_hull_meV_per_atom": 76, "band_gap_eV": 0.83, "magnetic_order": "none"}, "notes_on_the_results": {"notes": ["With 2% less and more volume (steps of 0.02 in ln V), and the shape and atoms relaxed, the pressure changes by +0.61 and −0.50 GPa, which is a bulk modulus of 27.8 GPa. Each 1% of volume changes a by 0.10%, b by 0.68% and c by 0.22%.", "The r²SCAN+rVV10 gap changes by −36 meV when squeezed and by +36 meV when stretched, so dE/d ln V is 1.80 eV and dE/dP is −65.0 meV per GPa.", "The least direct gap changes by −44 meV when squeezed and by +42 meV when stretched, so its dE/d ln V is 2.14 eV and its dE/dP is −77.2 meV per GPa.", "The remaining notes are on the crystal's structure and ground state.", "At its size, the gap in r²SCAN+rVV10 is typically 20 to 40% too narrow, by our tests, and can be under half the real one."]}, "run_times": {"this_property": ["r²SCAN+rVV10 relaxation in a fixed cell, 6 runs (12 atoms, 180 k-points): from 11 s (1 step) to 31 s (6 steps) on 16 vCPUs (AMD EPYC), summing to 2.4 min.", "r²SCAN+rVV10 single point with band energies, 3 runs (12 atoms, bands at 27 k-points): from 9 s (120 k-points) to 9 s (96 k-points) on 16 vCPUs (AMD EPYC), summing to 27 s.", "Together these used 45 vCPU-minutes."]}}